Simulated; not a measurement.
{"material": "amorphous SiO₂/largely crystalline HfO₂ with an oxide layer of 75% Sc and 25% C", "family": "dipole layers between amorphous silica and largely crystalline hafnia", "design": {"dopant": "Sc", "codopant": "C", "share": 25}, "added_cations_1e14_per_cm2": {"C": 1.81, "Sc": 5.44}, "method": "Learned potentials made this structure. NEP89 quenched the two films, and PET-MAD relaxed them, and then, with every mass set to 25 u, melted the middle of the stack at 5000 K, held it at 3200 K for 4.5 ps, cooled it to 1400 K in 9 ps and then to 100 K, and relaxed it. r²SCAN at 500 eV (PAW, Γ point, dipole correction) then relaxed it for up to 12 steps, towards 0.12 eV/Å. Atoms tagged 0 stayed where the potentials put them, and those tagged 2 moved as one body. The undoped stacks' and crystalline oxides' values were calculated beforehand in the DFT code, with the same PAW files. A threshold shift is the vacuum step of a blank, which is the same stack with a layer of HfO₂, less this stack's. In trials with C alone, no chain of bonds joined the silica to the hafnia in 12 of 16 cells. The shift of such a cell is that of two separate faces with the oxide between them, and not of a bonded gate stack. About half of the carbon was free CO₂.", "check_against_measurements": "This method missed its check: for six elements, differences between mean shifts were 0.32 V off, where 0.25 was allowed and predicting no change gives 0.44. That supports a large change's direction, and not its size. The other quantities are unchecked. No measured shift was compared for C. Measured with Sc alone, in other stacks: −0.05 V for a whole film of its oxide, with fixed charge taken out (Adachi et al., ECS Transactions 11(4), 157, 2007).", "limits": "There is no silicon channel, gate metal or fixed charge, and the layer was put at the interface by hand. The potentials have no explicit long-range electrostatics. PET-MAD's energies favour large dipoles more than r²SCAN's do, so it probably exaggerates differences between layers. The slab's free faces can set its gap. The melt's height is fixed by an assumed volume for each oxide, which the added thickness mostly repeats.", "note": "This is one small glass. Its step scatters from glass to glass by 0.6 to 1.2 V, depending on the layer, so only the mean of many is a prediction. A state's shares are as the DFT code divides it among the atoms, and another division would give other shares.", "zero_of_the_shifts": "The blank only adds HfO₂ to HfO₂, which should shift nothing, yet its vacuum step lies 0.26 ± 0.05 V from that of the stack with no layer, for an unknown cause. So the zero of these shifts is unsure by about that much, and those from the blank were mostly more negative than the measured ones. This layer's mean shift is negative from the blank and positive from the stack with no layer, so the calculation doesn't show which way it moves a threshold.", "threshold_shift_of_all_cells_V": {"mean": -0.112, "standard_error": 0.085, "cells": 128, "mean_from_the_stack_with_no_layer": 0.152}, "r2SCAN": {"vacuum_step_hafnia_less_silica_eV": -1.804, "slab_gap_eV": 3.759, "highest_filled_state_shares": {"Si": 0.02, "O": 0.95, "Hf": 0.01, "Sc": 0.02, "C": 0.0}, "lowest_empty_state_shares": {"Si": 0.0, "O": 0.36, "Hf": 0.63, "Sc": 0.01, "C": 0.0}, "threshold_shift_V": -0.278, "largest_force_left_eV_per_angstrom": 0.098, "dopants": {"C": {"effective_coordination_number": 2.98, "oxygen_bond_angstrom": 1.283, "share_of_its_oxygens_on_Si": 0.0, "share_of_its_oxygens_on_Hf": 0.5}, "Sc": {"effective_coordination_number": 4.73, "oxygen_bond_angstrom": 2.067, "share_of_its_oxygens_on_Si": 0.41, "share_of_its_oxygens_on_Hf": 0.67}}, "Si_O_Si_bridges": 39, "oxygens_on_one_Si": 18, "O_O_bonds": 0}, "structure_from_the_learned_potentials": {"cell_angstrom": [10.5, 10.5, 29.0], "elements": "Si Si Si O O Si O Si O O O O O Si O Si O Si O O O Si O O Si O O O O O Si Si Si O Si Si O Si O O O O Si O Si O O O O O Si Si O O O Si Si O O O Si O O Si O O O O O O O O Hf O O O Hf O O O O O O O O O O O Hf Hf O O O O Hf O Hf Hf Hf Hf Hf O O O O Hf O Hf O Hf Hf O O O O Hf O O Hf O Hf Hf Hf O O Hf Hf O Hf Hf O O O O Hf O O O O O O O O O Sc O O O O Sc C O O C Sc O O O O O Sc O O Sc Sc", "tags": "100000100111101010100010000011111100110000011010001111111110111101101000122212212212222111111221112121211212122211211122211221112212212111221221111111111111111111111", "positions_angstrom": [[2.529, 5.574, 10.816], [4.351, 6.326, 8.737], [2.448, 8.462, 7.888], [2.838, 4.144, 6.048], [7.627, 9.33, 5.19], [5.653, 1.527, 7.637], [5.239, 0.586, 8.912], [7.677, 0.293, 5.884], [6.146, 0.677, 6.318], [8.158, 5.977, 14.243], [8.318, 9.029, 13.454], [3.847, 6.342, 10.267], [2.435, 5.898, 12.422], [7.079, 5.138, 5.99], [8.531, 0.677, 12.034], [1.261, 4.443, 6.298], [9.446, 6.289, 11.794], [0.442, 7.311, 6.238], [3.089, 9.996, 10.711], [1.574, 8.473, 6.504], [0.241, 3.421, 5.496], [9.214, 2.897, 5.813], [3.405, 4.703, 14.957], [8.537, 1.519, 5.154], [8.112, 7.9, 5.82], [5.745, 7.101, 8.578], [7.882, 7.853, 7.441], [10.353, 6.924, 7.689], [9.537, 4.961, 9.48], [0.233, 2.144, 11.69], [1.585, 9.277, 10.644], [9.779, 1.012, 11.061], [6.202, 3.934, 11.884], [1.285, 6.061, 9.928], [7.291, 6.694, 8.43], [4.309, 4.074, 6.726], [3.138, 7.716, 14.058], [7.634, 10.494, 13.202], [3.362, 9.729, 8.236], [4.557, 2.524, 7.039], [8.149, 4.062, 5.429], [8.451, 0.153, 7.302], [8.473, 1.536, 8.171], [0.315, 10.231, 10.876], [3.729, 0.269, 9.398], [7.405, 5.312, 7.582], [1.46, 8.55, 9.205], [3.285, 7.091, 7.802], [7.002, 2.208, 8.24], [9.685, 7.836, 5.386], [1.89, 7.275, 13.108], [8.6, 5.535, 10.663], [7.828, 6.754, 9.922], [2.658, 3.997, 10.72], [7.586, 4.397, 11.156], [6.998, 5.886, 15.347], [3.672, 2.763, 10.828], [9.126, 1.298, 9.614], [3.419, 2.042, 12.272], [4.376, 4.826, 8.161], [3.362, 3.2, 15.391], [6.564, 2.886, 13.06], [5.394, 5.215, 12.438], [0.279, 5.647, 8.722], [0.984, 4.418, 7.917], [3.178, 1.781, 9.626], [1.54, 8.254, 11.886], [9.368, 2.627, 7.411], [6.094, 10.334, 12.706], [7.318, 6.586, 5.256], [1.026, 5.926, 5.66], [5.529, 4.662, 5.801], [0.927, 10.081, 19.612], [3.771, 6.426, 22.024], [6.258, 1.18, 23.783], [3.771, 9.925, 22.026], [8.856, 4.642, 17.779], [6.3, 6.426, 21.826], [1.053, 6.422, 21.847], [5.155, 4.574, 20.149], [6.257, 4.677, 23.78], [3.458, 1.172, 23.844], [5.562, 1.288, 20.02], [8.698, 8.174, 23.846], [1.012, 4.672, 23.803], [6.258, 8.182, 23.776], [9.027, 2.919, 22.032], [5.21, 9.901, 17.972], [6.287, 9.812, 19.71], [2.541, 9.359, 15.314], [2.559, 0.355, 16.665], [9.826, 6.497, 18.15], [8.491, 2.692, 18.952], [6.3, 9.933, 21.822], [2.31, 6.423, 23.427], [7.655, 8.686, 16.658], [8.905, 8.374, 18.192], [9.238, 7.321, 13.41], [10.145, 1.171, 22.326], [6.823, 2.718, 15.058], [7.551, 9.924, 23.411], [7.492, 7.97, 19.563], [1.054, 9.924, 21.846], [0.6, 7.152, 14.049], [5.878, 7.081, 15.017], [2.309, 2.922, 23.426], [4.66, 9.925, 15.42], [10.142, 4.671, 22.329], [5.066, 8.202, 20.256], [7.55, 6.424, 23.413], [2.309, 9.923, 23.427], [9.027, 9.922, 22.03], [3.047, 8.081, 16.951], [10.381, 8.253, 20.189], [6.302, 2.922, 21.824], [0.118, 2.767, 19.688], [6.328, 1.881, 17.052], [10.045, 0.969, 20.307], [7.55, 2.92, 23.412], [3.458, 8.173, 23.843], [4.889, 4.676, 22.307], [6.492, 3.113, 19.796], [6.057, 6.482, 19.611], [1.055, 2.917, 21.844], [3.773, 2.924, 22.028], [5.737, 8.398, 16.582], [4.514, 0.933, 16.866], [1.579, 1.513, 18.973], [4.888, 8.177, 22.305], [4.89, 1.175, 22.306], [6.046, 4.606, 15.135], [1.014, 8.174, 23.804], [8.696, 4.67, 23.844], [3.412, 2.812, 16.999], [10.143, 8.173, 22.329], [10.319, 4.689, 20.212], [0.477, 9.622, 15.372], [7.714, 5.929, 16.763], [1.014, 1.175, 23.804], [8.7, 1.17, 23.845], [2.34, 6.79, 18.606], [9.028, 6.423, 22.034], [3.457, 4.675, 23.842], [10.394, 0.812, 14.077], [4.468, 5.933, 13.948], [7.911, 10.384, 18.701], [10.14, 1.012, 16.261], [4.624, 2.128, 14.957], [7.559, 0.866, 14.617], [1.425, 2.056, 16.992], [2.654, 7.942, 18.176], [8.344, 3.3, 16.262], [10.427, 9.627, 18.035], [10.484, 0.304, 15.215], [8.31, 1.335, 17.386], [0.211, 3.502, 17.802], [1.912, 2.591, 14.937], [5.394, 6.956, 17.844], [2.557, 8.968, 18.948], [5.234, 3.19, 10.768], [0.647, 6.472, 19.707], [7.435, 4.92, 19.211], [2.611, 0.019, 13.705], [1.496, 1.702, 13.106], [4.518, 0.667, 13.381]]}, "structure_after_r2SCAN": {"cell_angstrom": [10.5, 10.5, 29.0], "elements": "Si Si Si O O Si O Si O O O O O Si O Si O Si O O O Si O O Si O O O O O Si Si Si O Si Si O Si O O O O Si O Si O O O O O Si Si O O O Si Si O O O Si O O Si O O O O O O O O Hf O O O Hf O O O O O O O O O O O Hf Hf O O O O Hf O Hf Hf Hf Hf Hf O O O O Hf O Hf O Hf Hf O O O O Hf O O Hf O Hf Hf Hf O O Hf Hf O Hf Hf O O O O Hf O O O O O O O O O Sc O O O O Sc C O O C Sc O O O O O Sc O O Sc Sc", "tags": "100000100111101010100010000011111100110000011010001111111110111101101000122212212212222111111221112121211212122211211122211221112212212111221221111111111111111111111", "positions_angstrom": [[2.513, 5.535, 10.812], [4.351, 6.326, 8.737], [2.448, 8.462, 7.888], [2.838, 4.144, 6.048], [7.627, 9.33, 5.19], [5.653, 1.527, 7.637], [5.241, 0.592, 8.915], [7.677, 0.293, 5.884], [6.146, 0.677, 6.318], [8.23, 6.005, 14.446], [8.204, 8.922, 13.434], [3.832, 6.304, 10.265], [2.399, 5.847, 12.424], [7.079, 5.138, 5.99], [8.462, 0.521, 11.981], [1.261, 4.443, 6.298], [9.364, 6.179, 11.867], [0.442, 7.311, 6.238], [3.144, 9.951, 10.723], [1.574, 8.473, 6.504], [0.241, 3.421, 5.496], [9.214, 2.897, 5.813], [3.378, 4.587, 15.014], [8.537, 1.519, 5.154], [8.112, 7.9, 5.82], [5.745, 7.101, 8.578], [7.882, 7.853, 7.441], [10.353, 6.924, 7.689], [9.533, 4.934, 9.494], [0.087, 2.127, 11.785], [1.619, 9.276, 10.651], [9.728, 0.964, 11.077], [6.168, 3.849, 11.905], [1.269, 6.051, 9.937], [7.291, 6.694, 8.43], [4.309, 4.074, 6.726], [3.164, 7.645, 14.085], [7.529, 10.396, 13.159], [3.362, 9.729, 8.236], [4.557, 2.524, 7.039], [8.149, 4.062, 5.429], [8.451, 0.153, 7.302], [8.473, 1.536, 8.171], [0.377, 10.256, 10.952], [3.743, 0.249, 9.404], [7.405, 5.312, 7.582], [1.454, 8.574, 9.203], [3.285, 7.091, 7.802], [7.002, 2.208, 8.24], [9.685, 7.836, 5.386], [1.936, 7.255, 13.093], [8.557, 5.47, 10.666], [7.828, 6.719, 9.926], [2.62, 3.952, 10.74], [7.52, 4.33, 11.117], [6.96, 5.812, 15.416], [3.593, 2.69, 10.889], [9.143, 1.269, 9.606], [3.288, 1.944, 12.316], [4.376, 4.826, 8.161], [3.263, 3.083, 15.439], [6.56, 2.821, 13.084], [5.362, 5.139, 12.45], [0.266, 5.638, 8.727], [0.984, 4.418, 7.917], [3.134, 1.733, 9.651], [1.612, 8.205, 11.847], [9.368, 2.627, 7.411], [5.975, 10.255, 12.692], [7.318, 6.586, 5.256], [1.026, 5.926, 5.66], [5.529, 4.662, 5.801], [0.658, 9.962, 19.732], [3.494, 6.306, 22.174], [5.981, 1.06, 23.933], [3.494, 9.806, 22.175], [8.622, 4.514, 17.927], [6.024, 6.306, 21.976], [0.777, 6.302, 21.997], [4.886, 4.448, 20.307], [5.98, 4.557, 23.93], [3.182, 1.052, 23.993], [5.297, 1.183, 20.148], [8.421, 8.054, 23.996], [0.736, 4.553, 23.953], [5.981, 8.062, 23.926], [8.751, 2.799, 22.181], [4.966, 9.757, 18.077], [5.995, 9.691, 19.84], [2.299, 9.216, 15.364], [2.354, 0.245, 16.682], [9.578, 6.38, 18.33], [8.244, 2.57, 19.098], [6.023, 9.813, 21.972], [2.033, 6.303, 23.576], [7.417, 8.603, 16.828], [8.633, 8.246, 18.375], [9.233, 7.286, 13.442], [9.868, 1.051, 22.476], [6.715, 2.569, 15.088], [7.274, 9.804, 23.561], [7.202, 7.844, 19.727], [0.778, 9.804, 21.995], [0.64, 7.268, 14.052], [5.826, 6.984, 15.092], [2.033, 2.802, 23.576], [4.465, 9.766, 15.49], [9.866, 4.551, 22.479], [4.772, 8.072, 20.396], [7.274, 6.304, 23.563], [2.033, 9.803, 23.577], [8.75, 9.802, 22.179], [2.769, 7.951, 17.025], [10.118, 8.139, 20.327], [6.026, 2.802, 21.973], [-0.112, 2.648, 19.806], [6.192, 1.604, 17.023], [9.814, 0.861, 20.451], [7.274, 2.8, 23.562], [3.181, 8.053, 23.992], [4.612, 4.556, 22.457], [6.251, 3.001, 19.964], [5.759, 6.36, 19.736], [0.778, 2.797, 21.994], [3.496, 2.804, 22.177], [5.519, 8.255, 16.676], [4.33, 0.763, 16.904], [1.333, 1.374, 19.057], [4.611, 8.057, 22.455], [4.614, 1.056, 22.456], [6.057, 4.52, 15.089], [0.737, 8.055, 23.953], [8.42, 4.55, 23.994], [3.298, 2.678, 17.05], [9.867, 8.054, 22.478], [10.06, 4.562, 20.356], [0.24, 9.545, 15.47], [7.522, 5.817, 16.903], [0.738, 1.055, 23.953], [8.424, 1.05, 23.995], [2.084, 6.675, 18.713], [8.751, 6.303, 22.184], [3.18, 4.555, 23.991], [10.254, 0.768, 14.18], [4.458, 5.818, 13.993], [7.643, 10.264, 18.901], [9.979, 0.968, 16.364], [4.498, 2.0, 14.969], [7.463, 0.758, 14.57], [1.267, 1.986, 17.08], [2.378, 7.825, 18.253], [8.14, 3.159, 16.414], [10.105, 9.563, 18.184], [10.304, 0.25, 15.317], [8.122, 1.172, 17.534], [-0.002, 3.39, 17.932], [1.799, 2.508, 15.0], [5.157, 6.823, 17.95], [2.263, 8.861, 19.01], [5.162, 3.081, 10.84], [0.4, 6.349, 19.849], [7.152, 4.799, 19.329], [2.432, -0.105, 13.767], [1.352, 1.61, 13.172], [4.358, 0.498, 13.406]]}, "run_times": ["melt and quench of 2 cells with the learned potential PET-MAD, 64 runs (165 atoms): 2,082 to 5,912 s each on 4 vCPUs (AMD EPYC, Intel Xeon).", "r²SCAN relaxation, 128 runs (165 atoms): 123 to 1,053 s each on 16 vCPUs (AMD EPYC, Intel Xeon).", "HSE06 single point, 4 runs (165 atoms): 531 to 640 s each on 16 vCPUs (AMD EPYC, Intel Xeon)."]}